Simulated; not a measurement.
{"formula": "Ca2LaNbO6", "space_group": "P2_1/c", "property": "spin–orbit splittings at the band edges", "method": {"name": "r²SCAN with spin–orbit coupling", "program": "dft", "known_error": "In our tests on 11 semiconductors with no atom heavier than tellurium, r²SCAN's split-off energies were typically 5% under the measured ones (in Carrier and Wei, arXiv:cond-mat/0403409), while its gaps are usually too narrow, and its spin splittings have had only one test against measurement (Sakano et al., arXiv:1205.3005)."}, "notes": ["The bands, and so the gap, were made self-consistent with spin–orbit coupling, with no atom moved.", "The crystal has an inversion, which with time reversal keeps every level twofold, so no band's spins are split.", "Coordinates of k are in the reciprocal axes of the conventional cell.", "The remaining notes are on the crystal's structure and ground state.", "The crystal lies 68 meV per atom above another structure of this formula, one built by analogy with a form of Ca₂NdNbO₆, in space group Pc.", "In a wide-gap oxide of Ti, V, Nb, Ta, Mo or W, the gap in r²SCAN is typically 0 to 15% below the measured edge of absorption, by our tests."], "values": {"r²SCAN_gap_without_the_coupling_eV": 3.81, "r²SCAN_gap_with_the_coupling_eV": 3.81, "valence_top_at": "zone-boundary point k = (0.5, 0, −1)", "conduction_bottom_at": "Γ", "valence_spin_splitting_meV": 0, "valence_spin_splitting_coefficient_α_eV_Å": 0, "conduction_spin_splitting_meV": 0, "conduction_spin_splitting_coefficient_α_eV_Å": 0}, "structure": {"cell": {"a": 5.643, "b": 5.998, "c": 10.029, "beta": 124.75}, "sites": [["Ca", "4e", 0.244, 0.0496, 0.7332], ["La", "2a", 0, 0, 0], ["Nb", "2d", 0.5, 0, 0.5], ["O", "4e", 0.1541, 0.0779, 0.2774], ["O", "4e", 0.2485, 0.6658, 0.0441], ["O", "4e", 0.4243, 0.2243, 0.087]], "relaxed_in": "r²SCAN", "starting_structure": "a calculated one from the Open Quantum Materials Database"}, "ground_state": {"method": "r²SCAN", "program": "dft", "energy_above_hull_meV_per_atom": 68, "magnetic_order": "none"}, "notes_on_the_results": {"notes": ["Without the coupling, neither edge is a threefold level that lies clear of the other bands, so no split-off energy is given."]}, "run_times": {"this_property": ["r²SCAN+SOC single point with band energies (20 atoms, 36 k-points, with a search for the band edges over many further k-points): 17 s on 16 vCPUs (AMD EPYC)."]}}